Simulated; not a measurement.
{"material": "amorphous Be₀.₆Tb₀.₄O₁.₂ on GaN", "family": "amorphous insulators on GaN and silicon carbide", "design": {"channel": "GaN", "host": "Be", "guest": "Tb", "share": 0.4, "nitrogen": 0}, "what": "one cell of amorphous Be₀.₆Tb₀.₄O₁.₂", "formula": "Be33Tb22O66", "method": "Quenched from the melt with the learned potential PET-MAD, which also gave the vibrations, and relaxed with its cell in r²SCAN (our DFT code). The gap with vibrations is from one snapshot, so its difference from the gap at rest is noisy. A gap is at Γ. It passes over one filled level for every 20 anions, and up to as many empty ones that are spread over fewer than ten atoms. The optical permittivity is from r²SCAN in VASP.", "check_against_measurements": {"summary": "Barriers for holes were compared with 18 photoemission values from three groups, mostly of simple oxides on GaN. A change of insulator within one group's values was 0.63 eV off, against 1.03 eV for predicting no change, but among the metal oxides alone it was hardly better than predicting no change. Barriers for electrons failed the same check (1.6 eV off, no better than no change), and oxynitrides, the interface's own dipole and the other properties are unchecked.", "properties": {"barrier for holes": {"bar": "missed, with an error in a change of 0.63 eV, where 0.5 was allowed and predicting no change gives 1.03", "least_change_taken_as_resolved": "0.65 eV"}}, "failed": {"barrier for electrons": "an error in a change of 1.63 eV, against a bar of 0.50 and 1.60 for predicting no change"}}, "known_limit": "Against 12 measured cases on GaN and SiC, ten of this method's conduction edges were within about 0.8 eV, as often high as low. MgO's was about 3 eV too low, and that of an oxide of Al and Ti 1.5 eV too high. So a change in the barrier for electrons between insulators was no better than predicting none. Where our DFT code holds a lanthanide's 4f shell in the core, it uses pslibrary's PAW files with an added f projector. That projector was set by agreement with VASP, so a repeat in VASP isn't wholly independent.", "caveats": ["The learned potential treated Tb as Y. DFT has Tb with its 4f shell in the core, so the edges leave out any 4f levels.", "By our own rule, a cell is partly crystallised if its cations' strongest Bragg peak is over half a perfect crystal's. Glassy ones have 0.15 to 0.4 of it, and some lie between.", "The hybrid's gaps of these glasses can miss those of real films by about 2 eV either way. Silica's is 9.9 eV against a measured 8.9 (Afanas'ev and Stesmans, 2000), and MgO's barriers on GaN are 2.3 eV for holes and 0.1 for electrons, against a measured 1.2 and 2.8 (Supardan and colleagues, 2019)."], "quench_ps": 14.7, "partly_crystallised": false, "density_g_cm3": 6.056, "optical_permittivity_zz": 3.451, "gap_ev": {"r2scan": 4.549, "hse06": 5.614, "dielectric_dependent_pbe0": 6.735, "dielectric_dependent_pbe0_with_vibrations": 6.443}, "cations": {"Be": {"anions_around": 3.576, "median_bond_angstrom": 1.616}, "Tb": {"anions_around": 7.364, "median_bond_angstrom": 2.344}}, "largest_force_left_ev_angstrom": 0.034, "structure_from_learned_potential": {"lattice_angstrom": [[11.023, 0.0, 0.0], [0.0, 11.023, 0.0], [0.0, 0.0, 11.023]], "sites_fractional": [["O", 0.7402, 0.6112, 0.8166], ["Be", 0.7399, 0.9534, 0.1638], ["O", 0.8253, 0.8841, 0.8822], ["O", 0.4663, 0.5961, 0.786], ["Be", 0.1108, 0.7811, 0.8556], ["O", 0.5108, 0.9685, 0.4297], ["Be", 0.0791, 0.7366, 0.0812], ["Tb", 0.8991, 0.34, 0.8476], ["O", 0.9986, 0.1278, 0.5458], ["Be", 0.4509, 0.5106, 0.9075], ["Tb", 0.5935, 0.6934, 0.1119], ["O", 0.4538, 0.2476, 0.0394], ["O", 0.581, 0.1586, 0.3256], ["Tb", 0.3742, 0.6012, 0.5555], ["O", 0.9792, 0.2473, 0.016], ["O", 0.9419, 0.9216, 0.6687], ["O", 0.1542, 0.7646, 0.1903], ["O", 0.2536, 0.5527, 0.2219], ["Be", 0.47, 0.0974, 0.3912], ["Be", 0.0221, 0.1927, 0.245], ["O", 0.5262, 0.0041, 0.0794], ["O", 0.5417, 0.1783, 0.6835], ["O", 0.6184, 0.4166, 0.7525], ["O", 0.5857, 0.3872, 0.2018], ["O", 0.3788, 0.1783, 0.4544], ["Be", 0.8268, 0.8055, 0.0003], ["Tb", 0.9342, 0.003, 0.3919], ["Tb", 0.0877, 0.7095, 0.3748], ["Be", 0.1791, 0.9925, 0.8658], ["Be", 0.0721, 0.2303, 0.4694], ["Tb", 0.8325, 0.4499, 0.3188], ["Be", 0.6494, 0.513, 0.8567], ["O", 0.9062, 0.2753, 0.2333], ["Be", 0.6728, 0.443, 0.0906], ["Be", 0.259, 0.2502, 0.4034], ["Tb", 0.2238, 0.9095, 0.5878], ["O", 0.8181, 0.7145, 0.6303], ["Be", 0.579, 0.6182, 0.3725], ["O", 0.1307, 0.1851, 0.341], ["Tb", 0.34, 0.2203, 0.6549], ["O", 0.3836, 0.143, 0.8439], ["O", 0.9772, 0.7118, 0.8083], ["O", 0.2119, 0.7829, 0.7526], ["Tb", 0.8368, 0.2566, 0.5579], ["O", 0.0665, 0.7265, 0.5774], ["Tb", 0.3389, 0.0724, 0.0489], ["O", 0.7557, 0.5568, 0.1431], ["Be", 0.8566, 0.6629, 0.7538], ["O", 0.1584, 0.0587, 0.7209], ["Be", 0.1197, 0.2412, 0.0057], ["Be", 0.5144, 0.9591, 0.5708], ["Tb", 0.3462, 0.7438, 0.923], ["O", 0.3998, 0.3821, 0.8382], ["O", 0.7587, 0.3328, 0.0368], ["O", 0.431, 0.4066, 0.5996], ["Be", 0.2664, 0.6762, 0.1686], ["Be", 0.4808, 0.0642, 0.7674], ["O", 0.9532, 0.5994, 0.2685], ["O", 0.3851, 0.7426, 0.1326], ["O", 0.7401, 0.8258, 0.1044], ["O", 0.3465, 0.5487, 0.9913], ["O", 0.1478, 0.1183, 0.9435], ["O", 0.7175, 0.6014, 0.4069], ["Be", 0.1416, 0.6809, 0.6848], ["Tb", 0.3738, 0.4106, 0.1389], ["O", 0.7051, 0.3711, 0.4711], ["O", 0.3093, 0.7735, 0.465], ["O", 0.2165, 0.3271, 0.0427], ["Tb", 0.7505, 0.0304, 0.7289], ["Tb", 0.0839, 0.4405, 0.5938], ["O", 0.191, 0.5408, 0.4513], ["Be", 0.1647, 0.037, 0.2963], ["Be", 0.9357, 0.7934, 0.5801], ["Be", 0.011, 0.0548, 0.6738], ["O", 0.5413, 0.7918, 0.943], ["O", 0.9912, 0.4978, 0.9249], ["O", 0.9532, 0.1243, 0.7956], ["O", 0.5858, 0.9905, 0.8365], ["Tb", 0.5124, 0.3465, 0.4081], ["O", 0.9751, 0.3483, 0.4501], ["O", 0.9058, 0.8181, 0.4379], ["Be", 0.6281, 0.275, 0.7291], ["Be", 0.4178, 0.2611, 0.9056], ["O", 0.6385, 0.9069, 0.6159], ["Be", 0.8755, 0.2866, 0.0997], ["Tb", 0.7033, 0.8056, 0.4473], ["O", 0.4061, 0.9866, 0.654], ["O", 0.058, 0.9072, 0.8895], ["O", 0.0253, 0.0543, 0.2029], ["Tb", 0.6106, 0.763, 0.7535], ["O", 0.1069, 0.3108, 0.7833], ["O", 0.7572, 0.2304, 0.7435], ["O", 0.7789, 0.0661, 0.0882], ["O", 0.5651, 0.677, 0.5795], ["O", 0.1297, 0.9414, 0.4043], ["O", 0.1408, 0.6865, 0.9624], ["O", 0.4697, 0.5386, 0.3903], ["O", 0.2959, 0.0224, 0.2386], ["Be", 0.4744, 0.4447, 0.7295], ["Be", 0.8776, 0.6278, 0.1555], ["Be", 0.0969, 0.1684, 0.804], ["Be", 0.9935, 0.6341, 0.9331], ["O", 0.935, 0.7146, 0.0492], ["O", 0.8879, 0.4399, 0.6672], ["O", 0.739, 0.9646, 0.3038], ["O", 0.1992, 0.5563, 0.7081], ["O", 0.3132, 0.3561, 0.3242], ["O", 0.583, 0.5081, 0.9817], ["O", 0.1906, 0.2836, 0.5333], ["Be", 0.5591, 0.9346, 0.9628], ["Be", 0.2487, 0.4828, 0.3394], ["O", 0.2884, 0.9277, 0.9307], ["Tb", 0.9552, 0.045, 0.0027], ["Be", 0.9453, 0.8649, 0.8043], ["Tb", 0.6233, 0.1882, 0.1257], ["Be", 0.6753, 0.0638, 0.3841], ["Tb", 0.1871, 0.4663, 0.8951], ["Tb", 0.39, 0.855, 0.3033], ["Tb", 0.7148, 0.533, 0.5965], ["O", 0.7612, 0.0842, 0.4949], ["O", 0.5669, 0.7436, 0.3056]]}, "structure_after_r2scan": {"lattice_angstrom": [[10.907, 0.063, -0.321], [0.063, 11.195, 0.14], [-0.321, 0.14, 10.902]], "sites_fractional": [["O", 0.746, 0.6063, 0.8053], ["Be", 0.701, 0.9581, 0.1429], ["O", 0.8287, 0.8807, 0.8842], ["O", 0.4649, 0.5931, 0.7732], ["Be", 0.1139, 0.7795, 0.8623], ["O", 0.5025, 0.9766, 0.4226], ["Be", 0.087, 0.7437, 0.0852], ["Tb", 0.9097, 0.3393, 0.8481], ["O", 0.9924, 0.1266, 0.5399], ["Be", 0.4609, 0.5085, 0.9046], ["Tb", 0.5998, 0.6902, 0.1259], ["O", 0.4844, 0.2443, 0.0458], ["O", 0.5444, 0.1674, 0.3171], ["Tb", 0.3657, 0.5959, 0.5553], ["O", 0.0056, 0.2455, 0.055], ["O", 0.9428, 0.9256, 0.6731], ["O", 0.1678, 0.7675, 0.1989], ["O", 0.2521, 0.543, 0.2021], ["Be", 0.4206, 0.0934, 0.3609], ["Be", 0.0134, 0.1889, 0.2189], ["O", 0.5499, 0.9796, 0.0876], ["O", 0.5399, 0.179, 0.6824], ["O", 0.6195, 0.4152, 0.7445], ["O", 0.6237, 0.3976, 0.197], ["O", 0.3565, 0.1709, 0.4582], ["Be", 0.8295, 0.8055, 0.0079], ["Tb", 0.9159, 0.0183, 0.3768], ["Tb", 0.0793, 0.7224, 0.377], ["Be", 0.1861, 0.9899, 0.878], ["Be", 0.0566, 0.2348, 0.459], ["Tb", 0.8084, 0.4535, 0.3142], ["Be", 0.6576, 0.5089, 0.8483], ["O", 0.8736, 0.2466, 0.2331], ["Be", 0.6911, 0.4496, 0.0741], ["Be", 0.2439, 0.2524, 0.3993], ["Tb", 0.2182, 0.9112, 0.5908], ["O", 0.8162, 0.7249, 0.628], ["Be", 0.5672, 0.6259, 0.4009], ["O", 0.1167, 0.191, 0.3313], ["Tb", 0.324, 0.21, 0.6572], ["O", 0.394, 0.1448, 0.8517], ["O", 0.982, 0.7134, 0.8128], ["O", 0.2109, 0.7812, 0.7596], ["Tb", 0.8293, 0.2513, 0.5577], ["O", 0.0616, 0.7311, 0.5792], ["Tb", 0.366, 0.0747, 0.0539], ["O", 0.7682, 0.5632, 0.1294], ["Be", 0.8585, 0.6713, 0.7534], ["O", 0.1602, 0.0602, 0.7266], ["Be", 0.1415, 0.2327, 0.0198], ["Be", 0.5049, 0.9675, 0.5657], ["Tb", 0.3536, 0.7411, 0.9233], ["O", 0.4095, 0.382, 0.8444], ["O", 0.78, 0.3455, 0.019], ["O", 0.4105, 0.3977, 0.6047], ["Be", 0.2681, 0.6688, 0.1604], ["Be", 0.483, 0.0659, 0.7703], ["O", 0.9525, 0.5999, 0.2803], ["O", 0.3865, 0.7361, 0.1307], ["O", 0.7447, 0.824, 0.1109], ["O", 0.3638, 0.5456, 0.9924], ["O", 0.1567, 0.1134, 0.9528], ["O", 0.7168, 0.6061, 0.4036], ["Be", 0.139, 0.6814, 0.6899], ["Tb", 0.3966, 0.4085, 0.1473], ["O", 0.6944, 0.3739, 0.4742], ["O", 0.3028, 0.7741, 0.4726], ["O", 0.2472, 0.3134, 0.0419], ["Tb", 0.7441, 0.0304, 0.7298], ["Tb", 0.0807, 0.4444, 0.581], ["O", 0.1876, 0.5445, 0.4386], ["Be", 0.1592, 0.0447, 0.2986], ["Be", 0.9329, 0.8043, 0.5797], ["Be", 0.0109, 0.057, 0.6747], ["O", 0.5511, 0.7826, 0.9406], ["O", 0.0034, 0.4975, 0.9281], ["O", 0.9586, 0.1278, 0.7988], ["O", 0.5863, 0.9852, 0.8375], ["Tb", 0.4964, 0.3335, 0.4344], ["O", 0.9582, 0.3477, 0.4419], ["O", 0.8993, 0.8353, 0.4349], ["Be", 0.6282, 0.2746, 0.7295], ["Be", 0.433, 0.2616, 0.9125], ["O", 0.6276, 0.9054, 0.6156], ["Be", 0.8837, 0.2925, 0.1014], ["Tb", 0.6962, 0.817, 0.4456], ["O", 0.4011, 0.9931, 0.6535], ["O", 0.0656, 0.9046, 0.8981], ["O", 0.0284, 0.0457, 0.199], ["Tb", 0.6067, 0.756, 0.7467], ["O", 0.1171, 0.3052, 0.7893], ["O", 0.7585, 0.2298, 0.7462], ["O", 0.7749, 0.0617, 0.0667], ["O", 0.5631, 0.6732, 0.5593], ["O", 0.1278, 0.9487, 0.4032], ["O", 0.1504, 0.6869, 0.9743], ["O", 0.4675, 0.5287, 0.3912], ["O", 0.3093, 0.0403, 0.2559], ["Be", 0.4717, 0.4365, 0.7291], ["Be", 0.8884, 0.6291, 0.1572], ["Be", 0.1036, 0.1654, 0.8123], ["Be", 0.0043, 0.6317, 0.9401], ["O", 0.9443, 0.7149, 0.0529], ["O", 0.8938, 0.434, 0.6655], ["O", 0.7144, 0.9878, 0.2891], ["O", 0.1963, 0.5564, 0.7079], ["O", 0.3062, 0.3558, 0.3244], ["O", 0.5956, 0.5091, 0.9708], ["O", 0.1764, 0.2867, 0.5271], ["Be", 0.5682, 0.9218, 0.9609], ["Be", 0.2419, 0.4831, 0.3266], ["O", 0.3046, 0.9294, 0.9386], ["Tb", 0.956, 0.0412, 0.0033], ["Be", 0.9476, 0.8658, 0.8092], ["Tb", 0.6572, 0.197, 0.1509], ["Be", 0.6342, 0.0616, 0.3834], ["Tb", 0.1992, 0.4607, 0.8971], ["Tb", 0.374, 0.8472, 0.3023], ["Tb", 0.7219, 0.5327, 0.5939], ["O", 0.7396, 0.0849, 0.4941], ["O", 0.5534, 0.7464, 0.3146]]}, "run_times": ["r²SCAN and HSE06 on the channel's crystal in our DFT code (4 atoms): 11 s on 16 vCPUs (Intel Xeon).", "melt, quench and vibrations of the glass with PET-MAD, 6 runs (121 atoms): 1,075 to 2,117 s each on 4 vCPUs (Intel Xeon).", "r²SCAN relaxation of the glass in our DFT code, 6 runs (121 atoms): 95 to 369 s each on 16 vCPUs (AMD EPYC, Intel Xeon).", "levels of the glass in our DFT code, once with HSE06 and twice with dielectric-dependent PBE0, 6 runs (121 atoms): 212 to 403 s each on 16 vCPUs (AMD EPYC, Intel Xeon).", "melt and quench of the insulator on the channel with PET-MAD, 10 runs (298 atoms): 808 to 1,877 s each on 16 vCPUs (AMD EPYC, Intel Xeon).", "r²SCAN relaxation of the stack in our DFT code, 10 runs (388 atoms): 282 to 616 s each on 16 vCPUs (AMD EPYC, Intel Xeon)."]}